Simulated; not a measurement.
{"series": "Hyperfine couplings: oxygen vacancies in amorphous In–Ga–Zn oxide (In:Ga:Zn = 2:1:1)", "what_changes": "the site", "about": "These values are gathered from the members' own records, and the series may have further members that aren't given here. A pair of members is compared in the methods that have both. The methods disagree on it if two put it in opposite orders, each by more than any stated margin, and it's otherwise too close to tell if one is within that margin. Signs are counted likewise. A percentage is null where the mean size is within the margin. Agreement between methods doesn't show that they're right.", "quantities": [{"quantity": "the standard deviation of the whole ESR pattern at charge +1, in mT", "methods_and_checks": ["Plane-wave PAW DFT in VASP 6.6.1, with the potentials In_d, Ga_d_GW, Zn, O and H, at 450 eV, in a periodic amorphous cell of about 72 metal atoms, made self-consistent at the one k-point (¼, ¼, ¼). Each run begins with a rough one in PBEsol, which in a charged cell gives a BRMIX warning, as it starts from neutral atoms. Every run is a single point at a structure that r²SCAN relaxed in our DFT code, in a cell that a learned potential had quenched. A defect's structure is a minimum from a search about one site. It needn't be the lowest there, nor its charge the stable one. The cell has one defect for about 100 O, and a uniform background cancels any charge. Its O are matched to the perfect film's by the least movement, which also names any vacant site, and a distance from the defect is from the nearest of that site and its H. r²SCAN and LAK are meta-GGAs, and HSE06 is a screened hybrid. A hyperfine coupling, as ESR or ENDOR sees it, is between the cell's one unpaired electron and a nucleus, with the atoms at rest, scalar relativity and no spin–orbit coupling. It has an isotropic (Fermi contact) part and a dipolar one, and its principal values include both. The core's polarisation is included for O, and left out for the metals. The nuclear g-factors are 5.586 for ¹H, −0.758 for ¹⁷O, 1.231 for ¹¹⁵In, 1.344 for ⁶⁹Ga and 0.350 for ⁶⁷Zn, from PySCF's table. An atom's spin is that within its own sphere, so the atoms' spins add up to less than one, and H's small sphere holds only about 37% of a neutral H atom's. The spread is the share of the atoms over which the spin lies, by the participation ratio of their spins' sizes. The pattern's standard deviation is that in field of all the ESR lines together, resolved splittings included, from the couplings of all the cell's In, Ga and H, taken as those isotopes, over all directions, at a g of 2 and in a much greater field. It isn't one line's width, and where one nucleus gives most of it, ESR may see separate lines. In, Ga and Zn count as bonded to O within 2.65, 2.35 and 2.5 Å, and to H within 2.45, 2.2 and 2.25, and H to O within 1.3. Such a form is almost never the stable one, and many sites have none. Of about 2,100, 99% lay over the mean of the two neighbouring charges in HSE06, and a neutral H atom by 1.7 to 3.2 eV. In eight small radicals in r²SCAN, each element's largest principal values were on average within 3% of those of PySCF with all electrons. In another, whose spin lies in a p orbital of O, r²SCAN's isotropic part there was 50% too large, and HSE06's 4%. At a Zn with spin in its d shell, the core's term that is left out can exceed the isotropic coupling. In six defects' cells in r²SCAN, four k-points moved the largest isotropic coupling by at most 3%, though in three the gap closed, so a larger cell, which wasn't tried, might not hold the electron so. LAK's and HSE06's values are at r²SCAN's structure, and would differ at their own. No second code has repeated a film. Against the largest principal values at ten nuclei, of interstitial Zn in ZnSe, H in CaF₂, muonium in MgO and the radicals ZnH, GaO and InO, HSE06's median miss was 5%, with eight within 30%, which passes our bars of 15% and three quarters. r²SCAN's was 5%, and LAK's 6%. But the only Ga and In among them, in GaO and InO, were 46 and 68% too small in HSE06, 30 and 44% in r²SCAN, and 10 and 12% in LAK. We found no measured coupling of a vacancy, or in a film."], "members": [{"member": "cell 1, site 106", "r²SCAN": 242.4, "LAK": 243.3, "HSE06": 257.8}, {"member": "cell 1, site 144", "r²SCAN": 213.2, "LAK": 213.7, "HSE06": 233.2}, {"member": "cell 1, site 74", "note": "Its form is shallow in r²SCAN, and may ionise in a larger cell.", "r²SCAN": 62.3, "LAK": 49.4, "HSE06": 64.7}, {"member": "cell 1, site 85", "note": "Its form is shallow in r²SCAN, and may ionise in a larger cell.", "r²SCAN": 406.3, "LAK": 412.3, "HSE06": 443.8}, {"member": "cell 2, site 107", "note": "Its form is shallow in r²SCAN, and may ionise in a larger cell.", "r²SCAN": 158.8, "LAK": 147.7, "HSE06": 173.2}, {"member": "cell 2, site 84", "r²SCAN": 389.3, "LAK": 401.8, "HSE06": 418.0}, {"member": "cell 3, site 140", "r²SCAN": 89.4, "LAK": 92.5, "HSE06": 92.5}, {"member": "cell 3, site 146", "note": "Its form is shallow in r²SCAN, and may ionise in a larger cell.", "r²SCAN": 50.3, "LAK": 45.0, "HSE06": 61.9}, {"member": "cell 3, site 80", "r²SCAN": 199.5, "LAK": 198.5, "HSE06": 217.8}, {"member": "cell 4, site 132", "note": "Its form is shallow in r²SCAN, and may ionise in a larger cell.", "r²SCAN": 201.8, "LAK": 190.6, "HSE06": 219.8}, {"member": "cell 5, site 170", "r²SCAN": 215.9, "LAK": 207.8, "HSE06": 228.8}, {"member": "cell 5, site 77", "note": "Its form is shallow in r²SCAN, and may ionise in a larger cell. Its form lies over another that a wider search found at its site.", "r²SCAN": 196.3, "LAK": 194.4, "HSE06": 206.0}, {"member": "cell 5, site 77, from a later search", "note": "Its form is shallow in r²SCAN, and may ionise in a larger cell.", "r²SCAN": 163.4, "LAK": 152.9, "HSE06": 175.4}, {"member": "cell 5, site 92", "r²SCAN": 205.0, "LAK": 198.2, "HSE06": 220.3}, {"member": "cell 6, site 131", "note": "Its form is shallow in r²SCAN, and may ionise in a larger cell.", "r²SCAN": 333.8, "LAK": 341.9, "HSE06": 366.8}, {"member": "cell 6, site 140", "note": "Its form lies over another that a wider search found at its site.", "r²SCAN": 77.8, "LAK": 78.9, "HSE06": 79.8}, {"member": "cell 6, site 140, from a later search", "note": "Its form is shallow in r²SCAN, and may ionise in a larger cell.", "r²SCAN": 89.4, "LAK": 87.5, "HSE06": 93.2}, {"member": "cell 6, site 99", "note": "Its form lies over another that a wider search found at its site.", "r²SCAN": 364.2, "LAK": 363.5, "HSE06": 385.5}, {"member": "cell 6, site 99, from a later search", "r²SCAN": 417.6, "LAK": 420.7, "HSE06": 443.2}, {"member": "cell 7, site 111", "note": "Its form is shallow in r²SCAN, and may ionise in a larger cell. Its form lies over another that a wider search found at its site.", "r²SCAN": 214.7, "LAK": 208.8, "HSE06": 234.6}, {"member": "cell 7, site 111, from a later search", "note": "Its form is shallow in r²SCAN, and may ionise in a larger cell.", "r²SCAN": 208.7, "LAK": 202.8, "HSE06": 228.5}, {"member": "cell 7, site 149", "note": "Its form is shallow in r²SCAN, and may ionise in a larger cell.", "r²SCAN": 396.7, "LAK": 419.1, "HSE06": 440.6}, {"member": "cell 8, site 120", "r²SCAN": 107.3, "LAK": 102.4, "HSE06": 112.8}, {"member": "cell 8, site 147", "r²SCAN": 79.9, "LAK": 69.3, "HSE06": 82.2}, {"member": "cell 8, site 152", "r²SCAN": 295.4, "LAK": 308.1, "HSE06": 312.5}], "agreement": {"margin": 1.0, "all methods": {"on_each_member's_sign": {"agree": 25, "disagree": 0}, "on_each_pair's_order": {"agree": 288, "disagree": 7, "too_close_to_tell": 5}}, "LAK against r²SCAN": {"on_each_member's_sign": {"agree": 25, "disagree": 0}, "on_each_pair's_order": {"agree": 291, "disagree": 6, "too_close_to_tell": 3}, "mean_difference": -1.13, "mean_absolute_difference_as_percent_of_the_mean_size": 3.1, "mean_absolute_difference_in_changes_between_members_as_percent_of_their_mean_size": 7.3}, "HSE06 against r²SCAN": {"on_each_member's_sign": {"agree": 25, "disagree": 0}, "on_each_pair's_order": {"agree": 294, "disagree": 2, "too_close_to_tell": 4}, "mean_difference": 16.5, "mean_absolute_difference_as_percent_of_the_mean_size": 7.7, "mean_absolute_difference_in_changes_between_members_as_percent_of_their_mean_size": 9.4}}}, {"quantity": "¹¹⁵In's isotropic coupling at the metal with the most spin at charge +1, in MHz", "methods_and_checks": ["Plane-wave PAW DFT in VASP 6.6.1, with the potentials In_d, Ga_d_GW, Zn, O and H, at 450 eV, in a periodic amorphous cell of about 72 metal atoms, made self-consistent at the one k-point (¼, ¼, ¼). Each run begins with a rough one in PBEsol, which in a charged cell gives a BRMIX warning, as it starts from neutral atoms. Every run is a single point at a structure that r²SCAN relaxed in our DFT code, in a cell that a learned potential had quenched. A defect's structure is a minimum from a search about one site. It needn't be the lowest there, nor its charge the stable one. The cell has one defect for about 100 O, and a uniform background cancels any charge. Its O are matched to the perfect film's by the least movement, which also names any vacant site, and a distance from the defect is from the nearest of that site and its H. r²SCAN and LAK are meta-GGAs, and HSE06 is a screened hybrid. A hyperfine coupling, as ESR or ENDOR sees it, is between the cell's one unpaired electron and a nucleus, with the atoms at rest, scalar relativity and no spin–orbit coupling. It has an isotropic (Fermi contact) part and a dipolar one, and its principal values include both. The core's polarisation is included for O, and left out for the metals. The nuclear g-factors are 5.586 for ¹H, −0.758 for ¹⁷O, 1.231 for ¹¹⁵In, 1.344 for ⁶⁹Ga and 0.350 for ⁶⁷Zn, from PySCF's table. An atom's spin is that within its own sphere, so the atoms' spins add up to less than one, and H's small sphere holds only about 37% of a neutral H atom's. The spread is the share of the atoms over which the spin lies, by the participation ratio of their spins' sizes. The pattern's standard deviation is that in field of all the ESR lines together, resolved splittings included, from the couplings of all the cell's In, Ga and H, taken as those isotopes, over all directions, at a g of 2 and in a much greater field. It isn't one line's width, and where one nucleus gives most of it, ESR may see separate lines. In, Ga and Zn count as bonded to O within 2.65, 2.35 and 2.5 Å, and to H within 2.45, 2.2 and 2.25, and H to O within 1.3. Such a form is almost never the stable one, and many sites have none. Of about 2,100, 99% lay over the mean of the two neighbouring charges in HSE06, and a neutral H atom by 1.7 to 3.2 eV. In eight small radicals in r²SCAN, each element's largest principal values were on average within 3% of those of PySCF with all electrons. In another, whose spin lies in a p orbital of O, r²SCAN's isotropic part there was 50% too large, and HSE06's 4%. At a Zn with spin in its d shell, the core's term that is left out can exceed the isotropic coupling. In six defects' cells in r²SCAN, four k-points moved the largest isotropic coupling by at most 3%, though in three the gap closed, so a larger cell, which wasn't tried, might not hold the electron so. LAK's and HSE06's values are at r²SCAN's structure, and would differ at their own. No second code has repeated a film. Against the largest principal values at ten nuclei, of interstitial Zn in ZnSe, H in CaF₂, muonium in MgO and the radicals ZnH, GaO and InO, HSE06's median miss was 5%, with eight within 30%, which passes our bars of 15% and three quarters. r²SCAN's was 5%, and LAK's 6%. But the only Ga and In among them, in GaO and InO, were 46 and 68% too small in HSE06, 30 and 44% in r²SCAN, and 10 and 12% in LAK. We found no measured coupling of a vacancy, or in a film."], "members": [{"member": "cell 1, site 106, In 29 (4 O)", "r²SCAN": 2329.0, "LAK": 2352.0, "HSE06": 2478.0}, {"member": "cell 1, site 144, In 17 (4 O)", "r²SCAN": 2071.0, "LAK": 2077.0, "HSE06": 2265.0}, {"member": "cell 1, site 85, In 1 (5 O)", "note": "Its form is shallow in r²SCAN, and may ionise in a larger cell.", "r²SCAN": 3939.0, "LAK": 4006.0, "HSE06": 4307.0}, {"member": "cell 2, site 107, In 31 (5 O)", "note": "Its form is shallow in r²SCAN, and may ionise in a larger cell.", "r²SCAN": 1296.0, "LAK": 1252.0, "HSE06": 1455.0}, {"member": "cell 2, site 84, In 0 (4 O)", "r²SCAN": 3779.0, "LAK": 3906.0, "HSE06": 4059.0}, {"member": "cell 3, site 80, In 24 (4 O)", "r²SCAN": 1931.0, "LAK": 1925.0, "HSE06": 2112.0}, {"member": "cell 4, site 132, In 34 (5 O)", "note": "Its form is shallow in r²SCAN, and may ionise in a larger cell.", "r²SCAN": 1909.0, "LAK": 1818.0, "HSE06": 2100.0}, {"member": "cell 5, site 170, In 15 (4 O)", "r²SCAN": 2075.0, "LAK": 1998.0, "HSE06": 2204.0}, {"member": "cell 5, site 77, In 13 (4 O)", "note": "Its form is shallow in r²SCAN, and may ionise in a larger cell. Its form lies over another that a wider search found at its site.", "r²SCAN": 1728.0, "LAK": 1756.0, "HSE06": 1819.0}, {"member": "cell 5, site 77, from a later search, In 24 (5 O)", "note": "Its form is shallow in r²SCAN, and may ionise in a larger cell.", "r²SCAN": 1290.0, "LAK": 1203.0, "HSE06": 1409.0}, {"member": "cell 5, site 92, In 8 (5 O)", "r²SCAN": 1977.0, "LAK": 1912.0, "HSE06": 2128.0}, {"member": "cell 6, site 131, In 25 (4 O)", "note": "Its form is shallow in r²SCAN, and may ionise in a larger cell.", "r²SCAN": 3151.0, "LAK": 3250.0, "HSE06": 3475.0}, {"member": "cell 6, site 99, In 33 (4 O)", "note": "Its form lies over another that a wider search found at its site.", "r²SCAN": 3546.0, "LAK": 3539.0, "HSE06": 3753.0}, {"member": "cell 6, site 99, from a later search, In 33 (4 O)", "r²SCAN": 4032.0, "LAK": 4073.0, "HSE06": 4285.0}, {"member": "cell 7, site 111, In 23 (5 O)", "note": "Its form is shallow in r²SCAN, and may ionise in a larger cell. Its form lies over another that a wider search found at its site.", "r²SCAN": 1557.0, "LAK": 1571.0, "HSE06": 1725.0}, {"member": "cell 7, site 111, from a later search, In 23 (5 O)", "note": "Its form is shallow in r²SCAN, and may ionise in a larger cell.", "r²SCAN": 1520.0, "LAK": 1539.0, "HSE06": 1690.0}, {"member": "cell 7, site 149, In 33 (4 O)", "note": "Its form is shallow in r²SCAN, and may ionise in a larger cell.", "r²SCAN": 3812.0, "LAK": 4048.0, "HSE06": 4246.0}, {"member": "cell 8, site 152, In 20 (4 O)", "r²SCAN": 2824.0, "LAK": 2962.0, "HSE06": 2988.0}], "agreement": {"margin": 10.0, "all methods": {"on_each_member's_sign": {"agree": 18, "disagree": 0}, "on_each_pair's_order": {"agree": 148, "disagree": 3, "too_close_to_tell": 2}}, "LAK against r²SCAN": {"on_each_member's_sign": {"agree": 18, "disagree": 0}, "on_each_pair's_order": {"agree": 149, "disagree": 2, "too_close_to_tell": 2}, "mean_difference": 23.4, "mean_absolute_difference_as_percent_of_the_mean_size": 2.6, "mean_absolute_difference_in_changes_between_members_as_percent_of_their_mean_size": 8.7}, "HSE06 against r²SCAN": {"on_each_member's_sign": {"agree": 18, "disagree": 0}, "on_each_pair's_order": {"agree": 150, "disagree": 1, "too_close_to_tell": 2}, "mean_difference": 207.0, "mean_absolute_difference_as_percent_of_the_mean_size": 8.3, "mean_absolute_difference_in_changes_between_members_as_percent_of_their_mean_size": 8.8}}}, {"quantity": "⁶⁷Zn's isotropic coupling at the metal with the most spin at charge +1, in MHz", "methods_and_checks": ["Plane-wave PAW DFT in VASP 6.6.1, with the potentials In_d, Ga_d_GW, Zn, O and H, at 450 eV, in a periodic amorphous cell of about 72 metal atoms, made self-consistent at the one k-point (¼, ¼, ¼). Each run begins with a rough one in PBEsol, which in a charged cell gives a BRMIX warning, as it starts from neutral atoms. Every run is a single point at a structure that r²SCAN relaxed in our DFT code, in a cell that a learned potential had quenched. A defect's structure is a minimum from a search about one site. It needn't be the lowest there, nor its charge the stable one. The cell has one defect for about 100 O, and a uniform background cancels any charge. Its O are matched to the perfect film's by the least movement, which also names any vacant site, and a distance from the defect is from the nearest of that site and its H. r²SCAN and LAK are meta-GGAs, and HSE06 is a screened hybrid. A hyperfine coupling, as ESR or ENDOR sees it, is between the cell's one unpaired electron and a nucleus, with the atoms at rest, scalar relativity and no spin–orbit coupling. It has an isotropic (Fermi contact) part and a dipolar one, and its principal values include both. The core's polarisation is included for O, and left out for the metals. The nuclear g-factors are 5.586 for ¹H, −0.758 for ¹⁷O, 1.231 for ¹¹⁵In, 1.344 for ⁶⁹Ga and 0.350 for ⁶⁷Zn, from PySCF's table. An atom's spin is that within its own sphere, so the atoms' spins add up to less than one, and H's small sphere holds only about 37% of a neutral H atom's. The spread is the share of the atoms over which the spin lies, by the participation ratio of their spins' sizes. The pattern's standard deviation is that in field of all the ESR lines together, resolved splittings included, from the couplings of all the cell's In, Ga and H, taken as those isotopes, over all directions, at a g of 2 and in a much greater field. It isn't one line's width, and where one nucleus gives most of it, ESR may see separate lines. In, Ga and Zn count as bonded to O within 2.65, 2.35 and 2.5 Å, and to H within 2.45, 2.2 and 2.25, and H to O within 1.3. Such a form is almost never the stable one, and many sites have none. Of about 2,100, 99% lay over the mean of the two neighbouring charges in HSE06, and a neutral H atom by 1.7 to 3.2 eV. In eight small radicals in r²SCAN, each element's largest principal values were on average within 3% of those of PySCF with all electrons. In another, whose spin lies in a p orbital of O, r²SCAN's isotropic part there was 50% too large, and HSE06's 4%. At a Zn with spin in its d shell, the core's term that is left out can exceed the isotropic coupling. In six defects' cells in r²SCAN, four k-points moved the largest isotropic coupling by at most 3%, though in three the gap closed, so a larger cell, which wasn't tried, might not hold the electron so. LAK's and HSE06's values are at r²SCAN's structure, and would differ at their own. No second code has repeated a film. Against the largest principal values at ten nuclei, of interstitial Zn in ZnSe, H in CaF₂, muonium in MgO and the radicals ZnH, GaO and InO, HSE06's median miss was 5%, with eight within 30%, which passes our bars of 15% and three quarters. r²SCAN's was 5%, and LAK's 6%. But the only Ga and In among them, in GaO and InO, were 46 and 68% too small in HSE06, 30 and 44% in r²SCAN, and 10 and 12% in LAK. We found no measured coupling of a vacancy, or in a film."], "members": [{"member": "cell 1, site 74, Zn 69 (3 O)", "note": "Its form is shallow in r²SCAN, and may ionise in a larger cell.", "r²SCAN": 355.0, "LAK": 373.0, "HSE06": 367.0}, {"member": "cell 3, site 146, Zn 64 (3 O)", "note": "Its form is shallow in r²SCAN, and may ionise in a larger cell.", "r²SCAN": 464.0, "LAK": 487.0, "HSE06": 473.0}], "agreement": {"margin": 10.0, "all methods": {"on_each_member's_sign": {"agree": 2, "disagree": 0}, "on_each_pair's_order": {"agree": 1, "disagree": 0}}, "LAK against r²SCAN": {"on_each_member's_sign": {"agree": 2, "disagree": 0}, "on_each_pair's_order": {"agree": 1, "disagree": 0}, "mean_difference": 20.5, "mean_absolute_difference_as_percent_of_the_mean_size": 5.0, "mean_absolute_difference_in_changes_between_members_as_percent_of_their_mean_size": 4.6}, "HSE06 against r²SCAN": {"on_each_member's_sign": {"agree": 2, "disagree": 0}, "on_each_pair's_order": {"agree": 1, "disagree": 0}, "mean_difference": 10.5, "mean_absolute_difference_as_percent_of_the_mean_size": 2.6, "mean_absolute_difference_in_changes_between_members_as_percent_of_their_mean_size": 2.8}}}, {"quantity": "⁶⁹Ga's isotropic coupling at the metal with the most spin at charge +1, in MHz", "methods_and_checks": ["Plane-wave PAW DFT in VASP 6.6.1, with the potentials In_d, Ga_d_GW, Zn, O and H, at 450 eV, in a periodic amorphous cell of about 72 metal atoms, made self-consistent at the one k-point (¼, ¼, ¼). Each run begins with a rough one in PBEsol, which in a charged cell gives a BRMIX warning, as it starts from neutral atoms. Every run is a single point at a structure that r²SCAN relaxed in our DFT code, in a cell that a learned potential had quenched. A defect's structure is a minimum from a search about one site. It needn't be the lowest there, nor its charge the stable one. The cell has one defect for about 100 O, and a uniform background cancels any charge. Its O are matched to the perfect film's by the least movement, which also names any vacant site, and a distance from the defect is from the nearest of that site and its H. r²SCAN and LAK are meta-GGAs, and HSE06 is a screened hybrid. A hyperfine coupling, as ESR or ENDOR sees it, is between the cell's one unpaired electron and a nucleus, with the atoms at rest, scalar relativity and no spin–orbit coupling. It has an isotropic (Fermi contact) part and a dipolar one, and its principal values include both. The core's polarisation is included for O, and left out for the metals. The nuclear g-factors are 5.586 for ¹H, −0.758 for ¹⁷O, 1.231 for ¹¹⁵In, 1.344 for ⁶⁹Ga and 0.350 for ⁶⁷Zn, from PySCF's table. An atom's spin is that within its own sphere, so the atoms' spins add up to less than one, and H's small sphere holds only about 37% of a neutral H atom's. The spread is the share of the atoms over which the spin lies, by the participation ratio of their spins' sizes. The pattern's standard deviation is that in field of all the ESR lines together, resolved splittings included, from the couplings of all the cell's In, Ga and H, taken as those isotopes, over all directions, at a g of 2 and in a much greater field. It isn't one line's width, and where one nucleus gives most of it, ESR may see separate lines. In, Ga and Zn count as bonded to O within 2.65, 2.35 and 2.5 Å, and to H within 2.45, 2.2 and 2.25, and H to O within 1.3. Such a form is almost never the stable one, and many sites have none. Of about 2,100, 99% lay over the mean of the two neighbouring charges in HSE06, and a neutral H atom by 1.7 to 3.2 eV. In eight small radicals in r²SCAN, each element's largest principal values were on average within 3% of those of PySCF with all electrons. In another, whose spin lies in a p orbital of O, r²SCAN's isotropic part there was 50% too large, and HSE06's 4%. At a Zn with spin in its d shell, the core's term that is left out can exceed the isotropic coupling. In six defects' cells in r²SCAN, four k-points moved the largest isotropic coupling by at most 3%, though in three the gap closed, so a larger cell, which wasn't tried, might not hold the electron so. LAK's and HSE06's values are at r²SCAN's structure, and would differ at their own. No second code has repeated a film. Against the largest principal values at ten nuclei, of interstitial Zn in ZnSe, H in CaF₂, muonium in MgO and the radicals ZnH, GaO and InO, HSE06's median miss was 5%, with eight within 30%, which passes our bars of 15% and three quarters. r²SCAN's was 5%, and LAK's 6%. But the only Ga and In among them, in GaO and InO, were 46 and 68% too small in HSE06, 30 and 44% in r²SCAN, and 10 and 12% in LAK. We found no measured coupling of a vacancy, or in a film."], "members": [{"member": "cell 3, site 140, Ga 38 (3 O)", "r²SCAN": 2224.0, "LAK": 2303.0, "HSE06": 2304.0}, {"member": "cell 6, site 140, Ga 40 (3 O)", "note": "Its form lies over another that a wider search found at its site.", "r²SCAN": 1836.0, "LAK": 1918.0, "HSE06": 1871.0}, {"member": "cell 6, site 140, from a later search, Ga 40 (4 O)", "note": "Its form is shallow in r²SCAN, and may ionise in a larger cell.", "r²SCAN": 1801.0, "LAK": 1888.0, "HSE06": 1863.0}, {"member": "cell 8, site 120, Ga 37 (3 O)", "r²SCAN": 1706.0, "LAK": 1805.0, "HSE06": 1744.0}, {"member": "cell 8, site 147, Ga 47 (4 O)", "r²SCAN": 617.0, "LAK": 598.0, "HSE06": 613.0}], "agreement": {"margin": 10.0, "all methods": {"on_each_member's_sign": {"agree": 5, "disagree": 0}, "on_each_pair's_order": {"agree": 9, "disagree": 0, "too_close_to_tell": 1}}, "LAK against r²SCAN": {"on_each_member's_sign": {"agree": 5, "disagree": 0}, "on_each_pair's_order": {"agree": 10, "disagree": 0}, "mean_difference": 65.6, "mean_absolute_difference_as_percent_of_the_mean_size": 4.5, "mean_absolute_difference_in_changes_between_members_as_percent_of_their_mean_size": 7.3}, "HSE06 against r²SCAN": {"on_each_member's_sign": {"agree": 5, "disagree": 0}, "on_each_pair's_order": {"agree": 9, "disagree": 0, "too_close_to_tell": 1}, "mean_difference": 42.2, "mean_absolute_difference_as_percent_of_the_mean_size": 2.7, "mean_absolute_difference_in_changes_between_members_as_percent_of_their_mean_size": 5.8}}}]}